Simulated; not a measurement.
{"formula": "BaTa2O6", "space_group": "P-31m", "property": "spin–orbit splittings at the band edges", "method": {"name": "r²SCAN with spin–orbit coupling", "program": "dft", "known_error": "In our tests on 11 semiconductors with no atom heavier than tellurium, r²SCAN's split-off energies were typically 5% under the measured ones (in Carrier and Wei, arXiv:cond-mat/0403409), while its gaps are usually too narrow, and its spin splittings have had only one test against measurement (Sakano et al., arXiv:1205.3005)."}, "notes": ["The bands, and so the gap, were made self-consistent with spin–orbit coupling, with no atom moved.", "The crystal has an inversion, which with time reversal keeps every level twofold, so no band's spins are split.", "The remaining notes are on the crystal's structure and ground state.", "In a wide-gap oxide of Ti, V, Nb, Ta, Mo or W, the gap in r²SCAN is typically 0 to 15% below the measured edge of absorption, by our tests."], "caution": "Some of these results are doubtful; see the notes after them.", "structure": {"cell": {"a": 5.351, "c": 5.679}, "sites": [["Ba", "1a", 0, 0, 0], ["Ta", "2d", "1/3", "2/3", 0.5], ["O", "6k", 0.3953, 0, 0.303]], "relaxed_in": "r²SCAN", "starting_structure": "a calculated one from the Alexandria database"}, "values": {"r²SCAN_gap_without_the_coupling_eV": 4.86, "r²SCAN_gap_with_the_coupling_eV": 4.81, "valence_top_at": "Γ", "conduction_bottom_at": "M", "valence_spin_splitting_meV": 0, "valence_spin_splitting_coefficient_α_eV_Å": 0, "conduction_spin_splitting_meV": 0, "conduction_spin_splitting_coefficient_α_eV_Å": 0}, "measured": ["Measured on BaTa2O6 (orthorhombic): band gap 4.1 eV."], "ground_state": {"method": "r²SCAN", "program": "dft", "energy_above_hull_meV_per_atom": 17, "magnetic_order": "none"}, "notes_on_the_results": {"notes": ["Without the coupling, the valence edge at Γ has three levels within 402 meV. With it, the second pair of levels there lies 343 meV lower than the first, and the third 532 meV lower. The closest fit to one threefold level has a split-off energy of 243 meV. That doesn't count as a value, since levels so far apart may be unrelated, and fit by chance.", "Without the coupling, the conduction edge at M has three levels within 186 meV. With it, the second pair of levels there lies 131 meV higher than the first, and the third 207 meV higher. The closest fit to one threefold level has a split-off energy of 100 meV. That doesn't count as a value, since the fit misses one of the levels by 14 meV.", "The remaining notes are on the crystal's structure and ground state.", "The crystal lies 17 meV per atom above another structure of this formula, one built by analogy with a form of BaNb₂O₆, in space group Pbam."]}, "run_times": {"this_property": ["r²SCAN+SOC single point with band energies (9 atoms, 81 k-points, with a search for the band edges over many further k-points): 7 s on 16 vCPUs (AMD EPYC)."]}}